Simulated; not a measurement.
{"formula": "AgCuAl2S4", "space_group": "I-42m", "property": "point defect", "of": {"defect": "Ag on Cu's site"}, "method": {"name": "r²SCAN supercell at one k-point, searched from several starting structures in PBEsol, corrected for its size, and set against HSE06's band edges", "program": "VASP 6.6.1, with our DFT code for the band edges and the permittivity, and pydefect 0.10.1 for the correction"}, "notes": ["Charges from +2 to −2 were calculated, in a supercell of 48 atoms whose images lie 10.1 Å apart. There, at one mean-value k-point, away from Γ, VASP relaxed 14 defect structures with PBEsol, and then, with r²SCAN, the best at each charge that the defect held. A relaxation stops, often at its first step in the second functional, once it is predicted to gain under 4 meV more in the first or 8 meV in the second, and that gain is counted. One that runs out of steps may have up to 50 meV left. The size correction (after Kumagai and Oba) uses a static permittivity of 7.4 to 7.9 by axis.", "Where Ag has a partly filled d or f shell, its levels are less sure, since r²SCAN misplaces such a shell.", "An electron that might trap itself beside it wasn't sought. Only the nearest neighbours are listed, so longer bonds may be left out. HSE06 often makes so wide a gap too narrow, by a few tenths of an eV or, in the widest, by over 2 eV, so levels may lie further from one edge or both than is given, and one just inside the true gap may be missed. The edges' error also passes into the formation energies of charged states, and of those with a shallow or localised carrier.", "The remaining notes are on the crystal's structure and ground state.", "r²SCAN puts Cu's and Ag's filled d levels too high, so such a compound's gap is typically 0.6 to 1.1 eV too narrow, and can close."], "caution": "Some of these results are doubtful; see the notes after them.", "structure": {"cell": {"a": 5.307, "c": 11.192}, "sites": [["Ag", "2a", 0, 0, 0], ["Cu", "2b", 0, 0, 0.5], ["Al", "4d", 0, 0.5, 0.25], ["S", "8i", 0.2329, 0.2329, 0.3651]], "relaxed_in": "r²SCAN", "starting_structure": "a calculated one from the Alexandria database"}, "values": {"host_band_gap_eV": 2.58, "stable_charges": [0], "transition_levels": [], "formation_energy_with_fermi_level_at_valence_band_top_eV": {"0": 0.19, "-1": 3.56}, "formation_energy_with_fermi_level_in_mid_gap_eV": 0.19, "growth_for_these_energies": {"favours_the_defect": "most", "chemical_potentials_from_elements_at_0_K_eV": {"Ag": 0.0, "Cu": -0.23}, "in_equilibrium_with": ["the phases into which the crystal would decompose, in its place", "solid AgAlS₂ from the Materials Project", "solid CuAlS₂ from the Materials Project"]}}, "ground_state": {"method": "r²SCAN", "program": "our DFT code", "energy_above_hull_meV_per_atom": 39, "magnetic_order": "none"}, "notes_on_the_results": {"notes": ["Aligned by the mean electrostatic potential, HSE06's valence-band top lies 0.71 eV below r²SCAN's, and its conduction-band bottom 0.04 eV above r²SCAN's, whose gap is 1.82 eV with the supercell's settings. Unless it is said below, a deep level stays put while those edges move, so its depth changes by that edge's shift.", "The defect is neutral at every Fermi level, with no level in the gap.", "At a charge of 0, it has 4 S at 2.48 Å, where Cu had 4 S at 2.31 Å.", "These energies put the crystal 39 meV per atom above its competing phases of other formulas, so it is taken as level with them, which narrows the chemical potentials' range or fixes them.", "With the Fermi level at the valence-band top, the formation energy is 6.45 eV at a charge of −2. By these runs that charge is never stable, and in a larger cell the defect may not keep it."], "on_the_method": {"known_error": "This sort of defect wasn't checked systematically, but donors' levels deeper than 0.1 eV were 0.4 eV from measured ones on average, and anion vacancies' 0.6 eV; formation energies were 0.5 eV off for Schottky and Frenkel pairs, nearly all in halides, and a like calculation of neutral oxygen vacancies was 0.8 eV off."}}, "run_times": {"this_property": ["Our DFT code, r²SCAN single point (8 atoms, 75 k-points): 5 s on 4 vCPUs (Intel Xeon 6975P-C).", "Our DFT code, HSE06 single point with band energies (8 atoms, 75 k-points, bands at 2 k-points): 33 s on 16 vCPUs (AMD EPYC).", "Our DFT code, r²SCAN single point with band energies (8 atoms, 147 k-points, bands at 4 k-points): 4 s on 4 vCPUs (Intel Xeon 6975P-C).", "Our DFT code, r²SCAN DFPT Γ-point phonons, permittivity and Born charges with their ground state (8 atoms, 5×5×5 k-mesh, further k-points of its own for the field's response): 32 s on 16 vCPUs (AMD EPYC).", "pydefect, finite-size charge corrections, 13 runs: 2 to 3 s each on 4 vCPUs (AMD EPYC), summing to 28 s.", "Its runs, timed or not, include those on the perfect crystal, and any on an element, but not those behind its hull of competing phases."]}}